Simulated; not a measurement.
{"formula": "SrIrGa", "space_group": "P4/nmm", "property": "surface energy and work function", "of": {"face": "(0 0 1)", "termination": "Sr, with Ga at 1.03 Å beneath it as cut"}, "method": {"name": "r²SCAN on a slab", "program": "dft", "known_error": "In our r²SCAN tests, work functions were 0.2 eV too low on average and up to 0.7 (37 faces of 16 crystals), and five elements' mean surface energies within 21% of measurement; compounds' are untested."}, "notes": ["The surface stress is rough: in our test on one face of a metal, it went from 0.8 to 1.9 N/m with the mesh and the thickness.", "The cut breaks 10.4 Sr–Ga (3.93 Å) bonds per nm², for the two new faces together.", "The slab is bare and stoichiometric. A learned potential (PET-OMat) chose its cut and starting positions, from which r²SCAN relaxed it. A reconstruction may have been missed, and no other thickness was tried.", "The values leave out spin–orbit coupling."], "caution": "Some of these results are doubtful; see the notes after them.", "structure": {"origin_choice": 2, "cell": {"a": 4.381, "c": 7.452}, "sites": [["Sr", "2c", 0.25, 0.25, 0.3059], ["Ir", "2a", 0.75, 0.25, 0], ["Ga", "2c", 0.25, 0.25, 0.8329]], "relaxed_in": "r²SCAN", "starting_structure": "a calculated one from the Open Quantum Materials Database", "slab": {"atoms": 12, "thickness_A": 14.9, "surface_cell": {"a": 4.38, "b": 4.38, "gamma": 90.0}}}, "values": {"surface_energy_J_per_m2": 0.28, "work_function_eV": 2.28, "tensile_surface_stress_averaged_over_directions_N_per_m": 0.5, "outer_atoms_move_out_from_slab_middle_A": {"Sr": 0.0}}, "ground_state": {"method": "r²SCAN", "program": "dft", "energy_above_hull_meV_per_atom": 0, "magnetic_order": "none"}, "notes_on_the_results": {"notes": ["The atoms of so soft a crystal can stay where the learned potential left them, with forces under the limit, so the outer atoms' moves are unsure.", "The remaining notes are on the crystal's structure and ground state.", "The ground state's bands, in r²SCAN, touch or overlap only slightly, and that functional can close a real gap.", "Spin–orbit coupling takes the ground state's density of states at the Fermi level from 0.12 to 0.26 per eV per atom."]}, "run_times": {"this_property": ["The learned potential PET-OMat, first guess at the structure, which DFT may not use (6 atoms): 7 s on 4 vCPUs (AMD EPYC).", "The learned potential PET-OMat, screening and relaxations of candidate slabs (at most 112 atoms, 12 faces): 2.7 min on 16 vCPUs (AMD EPYC).", "r²SCAN relaxation in a fixed cell (12 atoms, 81 k-points, cell with vacuum, 5 steps): 10 s on 16 vCPUs (AMD EPYC).", "r²SCAN single point, 2 runs: 18 s (6 atoms, 1,521 k-points) and 22 s (12 atoms, 169 k-points, cell with vacuum) on 4 vCPUs (AMD EPYC).", "r²SCAN single point with band energies (12 atoms, 169 k-points, bands at 23 k-points, cell with vacuum): 10 s on 16 vCPUs (AMD EPYC).", "Together these used 52 vCPU-minutes."]}}